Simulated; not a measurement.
{"formula": "HfS", "space_group": "I4_1md", "property": "a calculation that gave no result", "of": {"calculation": "an absorption spectrum with spin–orbit coupling", "settings": {"gap": "HSE06", "wavelength": 589, "thickness": 500}}, "method": {"name": "an absorption spectrum with spin–orbit coupling, for the crystal as relaxed in r²SCAN", "program": "dft"}, "notes": ["The remaining notes are on the crystal's structure and ground state.", "The ground state's two gaps alone don't show whether spin–orbit coupling has inverted the bands.", "With spin–orbit coupling a gap in r²SCAN is usually too narrow, unless the bands are inverted, so it needn't be nearer the real one than the gap without."], "caution": "The crystal's structure or ground state is in some doubt; see the notes after the results.", "structure": {"cell": {"a": 3.398, "c": 11.848}, "sites": [["Hf", "4a", 0, 0, 0], ["S", "4a", 0, 0, 0.4166]], "relaxed_in": "r²SCAN", "starting_structure": "a calculated one from the Alexandria database"}, "ground_state": {"method": "r²SCAN", "program": "dft", "energy_above_hull_meV_per_atom": 26, "magnetic_order": "none"}, "notes_on_the_results": {"notes": ["With spin–orbit coupling r²SCAN's bands have no gap, against 0.15 eV without it, and a metal's spectrum with the coupling hasn't been set up here.", "The remaining notes are on the crystal's structure and ground state.", "The crystal lies 26 meV per atom above another structure of this formula, one from the Materials Project in space group P-6m2.", "In r²SCAN, a gap as narrow as this crystal's is often half the real one, or less."]}, "run_times": {"this_calculation": ["r²SCAN single point (4 atoms, 147 k-points): 6 s on 4 vCPUs (AMD EPYC).", "r²SCAN+SOC single point with band energies (4 atoms, 243 k-points, with a search for the band edges over many further k-points): 30 s on 4 vCPUs (AMD EPYC).", "Together these used 2.4 vCPU-minutes."]}}